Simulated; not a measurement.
{"formula": "Fe4Pd5Au", "space_group": "P4/mmm", "property": "magnetocrystalline anisotropy and orbital moments", "method": {"name": "r²SCAN with spin–orbit coupling, in the projected form, by second variation, summed by tetrahedra", "program": "dft", "known_error": "On 20 ferromagnetic metals in our tests, given their measured structures and orders, it had the measured easy direction for 16 and the anisotropy constant within a factor of two for 10, but another order can reverse its sign. r²SCAN has no unique form for spins that can tilt. On 60 random magnets with small cells, in the DFT code but with smearing, older PAW data and coarser k-meshes, the spin–orbit part in its multicollinear form, which we trust less, differed from the projected form's by a median of 21%, and had the other sign for 6. In the projected form, second variation came within 10% of self-consistent runs for 56 of the 58 of those that had both."}, "notes": ["These values belong to the calculated collinear order, which may well not be the real one, and another order would have others.", "With so heavy an element, second variation can be a third off a self-consistent result.", "The anisotropy is for 0 K, and includes the dipolar energy. We haven't tested the orbital moments against measurements.", "An element's sites are numbered as they come in the structure.", "The remaining notes are on the crystal's structure and ground state.", "r²SCAN puts the magnetic metals Cr, Fe and Co too low in energy beside many of their compounds, so one that has been made can seem unstable, most of all where that element is among its competing phases.", "r²SCAN can give a metal moments that are too large, or that the real one lacks, and can choose the wrong order."], "caution": "Some of these results are doubtful; see the notes after them.", "structure": {"cell": {"a": 2.74, "c": 18.966}, "sites": [["Fe", "2g", 0, 0, 0.0973], ["Fe", "2g", 0, 0, 0.2919], ["Pd", "1c", 0.5, 0.5, 0], ["Pd", "2h", 0.5, 0.5, 0.1944], ["Pd", "2h", 0.5, 0.5, 0.386], ["Au", "1b", 0, 0, 0.5]], "relaxed_in": "r²SCAN", "starting_structure": "a calculated one from the Alexandria database"}, "values": {"anisotropy_constant_MJ_per_m3": -0.027, "anisotropy_energy_meV_per_magnetic_atom": -0.006, "easy_plane_at_right_angles_to": "c", "direction_is_clear_of_the_k_point_error": false, "spin_magnetisation_T": 1.17, "orbital_moments_μB": {"spins along c": {"Fe1": 0.066, "Fe2": 0.063, "Pd1": 0.032, "Pd2": 0.033, "Pd3": 0.023}, "spins along a": {"Fe1": 0.058, "Fe2": 0.057, "Pd1": 0.035, "Pd2": 0.034, "Pd3": 0.027}}}, "ground_state": {"method": "r²SCAN", "program": "dft", "energy_above_hull_meV_per_atom": 15, "magnetic_order": "ferromagnetic", "kind_of_order_is_decided_in_this_method": false}, "notes_on_the_results": {"notes": ["Spin–orbit coupling is added to the collinear state by second variation. In r²SCAN the spin moments within atomic spheres are Fe1 3.29, Fe2 3.31, Pd1 0.37, Pd2 0.37, Pd3 0.28 μB. The magnetic atoms are taken to be those of Fe1 and Fe2.", "The spins come out lying in the plane at right angles to c. Along c they cost 0.0060 meV per magnetic atom more, so K = −0.0268 MJ/m³, to within about 0.0241 from the k-points and how they are summed. K is too near its error, so which direction is easier isn't settled.", "In meV per magnetic atom, the energy along a less that along c is made of +0.059 from spin–orbit coupling in second variation with smearing, +0.007 from removing the smearing and −0.072 from the dipolar fields between the atoms (without a sample's shape). Half the change in each element's spin–orbit energy is Fe +0.047, Pd −0.010, Au +0.018. That splits what two elements cause together equally between them, and would add up to the first part if second order were exact.", "Orbital moments are means over a site's atoms, projected on orthogonalised (Löwdin) atomic orbitals, in second variation, and positive where parallel to the atom's spin.", "The anisotropy field 2|K|/M would be 0.058 T, but no field, magnetic hardness or energy product is given as a value, since K's sign isn't settled.", "The dipolar part is summed over the spin density of the run without spin–orbit coupling. It leaves out each atom's field on itself, taking an atom to be all the points that lie nearest to it. With touching spheres as the atoms, it would be −0.071 meV per magnetic atom, in place of −0.072.", "In its projected form, r²SCAN sees the spin density only along the direction that is being tested, so a tilt of the spins away from that direction has no exchange field.", "The finest k-mesh has 2,592 points. The directions' energies are summed on it by tetrahedra, which have no smearing but converge more slowly with the k-mesh. The density, the spin and orbital moments and the elements' shares have a Gaussian smearing of 0.1 eV. The PAW data and the cutoff, of 561 eV, are the defaults of the DFT code.", "The remaining notes are on the crystal's structure and ground state.", "The magnetic order is undecided, since the lowest states are too close to rank with confidence."]}, "run_times": {"this_property": ["r²SCAN single point (10 atoms, 324 k-points, spin-polarised): 49 s on 4 vCPUs (Intel Xeon).", "NumPy and SciPy, dipolar sum over the spin density: 8 s on 4 vCPUs (Intel Xeon).", "r²SCAN single point with force-theorem magnetic anisotropy, continued from the converged state, 2 runs (10 atoms, 324 k-points, spin-polarised): 3.4 min and 9.2 min (2,592-point k-mesh for the non-self-consistent bands) on 4 vCPUs (Intel Xeon).", "Together these used 54 vCPU-minutes."]}}